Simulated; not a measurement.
{"formula": "Bi2O3", "space_group": "Pccn", "property": "point defect", "of": {"defect": "interstitial O"}, "method": {"name": "DD-RSH-CAM supercell at one k-point, with the atoms held where r²SCAN left them after a search in PBEsol, and corrected for its size", "program": "VASP 6.6.1, with our DFT code for the band gap and the permittivities, and pydefect 0.10.1 for the correction", "known_error": "This sort of defect wasn't checked systematically, but donors' levels deeper than 0.1 eV were 0.4 eV from measured ones on average, and anion vacancies' 0.2 eV."}, "notes": ["Charges from +2 to −2 were calculated, in a supercell of 80 atoms whose images lie 11.2 Å apart. There, at one mean-value k-point, away from Γ, VASP relaxed 20 defect structures with PBEsol, and then, with r²SCAN, the best at each charge that the defect held. A relaxation stops, often at its first step in the second functional, once it is predicted to gain under 4 meV more in the first or 8 meV in the second, and that gain is counted. One that runs out of steps may have up to 50 meV left. The size correction (after Kumagai and Oba) uses a static permittivity of 15 to 63 by axis.", "VASP then ran DD-RSH-CAM on six of the defect's structures and on the perfect cell, with the atoms held. Those are the states that were stable in r²SCAN or might become so, and the hybrid hasn't tested any other charge. The valence-band top is the perfect cell's highest level, moved by r²SCAN's step from its k-point to the true top, and the gap of 3.9 eV is DD-RSH-CAM's by our DFT code. These values leave out spin–orbit coupling, which narrows the ground state's gap by 0.09 eV. DD-RSH-CAM's share of exact exchange falls from 100% at short range to 20% at long range, which is the inverse of the crystal's electronic permittivity, and is half way between at 0.4 Å.", "Each charge's spin was chosen in PBEsol, at a k-point that splits degenerate levels, so a higher one may be the true one. Only its likeliest places were calculated, so a lower one may have been missed. Only the nearest neighbours are listed, so longer bonds may be left out.", "In our tests on nine oxides of Zn, Cd or main-group metals, DD-RSH-CAM's gap was always wider than the measured one, by 0.7 eV on average. So this gap may be too wide, and levels may lie nearer one edge or both than is given."], "caution": "Some of these results are doubtful; see the notes after them.", "values": {"host_band_gap_eV": 3.95, "stable_charges": null, "transition_levels": [{"charges": "+2/+1", "above_valence_band_eV": 0.88, "below_conduction_band_eV": 3.07}, {"charges": "+1/-1", "above_valence_band_eV": null, "below_conduction_band_eV": null}, {"charges": "-1/-2", "above_valence_band_eV": 2.07, "below_conduction_band_eV": 1.87}]}, "structure": {"cell": {"a": 5.118, "b": 12.689, "c": 5.602}, "sites": [["Bi", "8e", 0.0418, 0.1261, 0.1823], ["O", "4c", 0.25, 0.25, 0.4902], ["O", "8e", 0.1256, 0.0575, 0.8343]], "relaxed_in": "r²SCAN", "starting_structure": "a measured one from the Crystallography Open Database"}, "ground_state": {"method": "r²SCAN", "program": "our DFT code", "energy_above_hull_meV_per_atom": 0, "magnetic_order": "none"}, "notes_on_the_results": {"notes": ["At a charge of 0 it was run only without spin, between two states that have spin. So a lower state there may have been missed, and the level that skips it isn't settled.", "As the Fermi level rises through the gap, the defect's charge seems to go from +2 to +1, then −1, then −2. (+2/+1) lies 0.88 eV above the valence-band top and 3.07 eV below the conduction-band bottom. (+1/−1) isn't settled, and came out 1.63 eV above the valence-band top and 2.32 eV below the conduction-band bottom. It takes more than one electron at once, but there the charge 0 lies 0.06 eV higher, so near that a negative U isn't shown. (−1/−2) lies 2.07 eV above the valence-band top and 1.87 eV below the conduction-band bottom.", "Counting from the valence-band top, the study from r²SCAN's energies, in HSE06's gap of 3.3 eV, has (+2/0) at 0.60 eV; (0/−1) unsettled at 1.29 eV; (−1/−2) at 1.31 eV. That puts (+2/0) 2.68 eV and (−1/−2) 1.96 eV below HSE06's conduction-band bottom. That study's energy at a charge of −1 isn't plain r²SCAN's, whose self-interaction tends to spread a carrier. The trapped hole's energy is taken from its orbital, as calculated in the same structure without that carrier.", "At a charge of −2, it has 4 Bi at 2.35 to 2.53 Å and 2 O at 2.83 Å. At a charge of −1, with one unpaired electron and 56% of the atoms' spin on one O, it has 4 Bi at 2.29 to 2.79 Å. At a charge of +1, with one unpaired electron and 47% of the atoms' spin on one O, it has 1 O at 1.44 Å. At a charge of +2, it has 1 O at 1.42 Å.", "At a charge of +1, DD-RSH-CAM leaves a force of 3.2 eV/Å, net of any in the perfect cell, on an atom, so that state might gain up to some tenths of an eV by relaxing. With self-interaction taken out, the study in r²SCAN traps a hole 1.31 eV from the valence-band top, at a charge of −1. Methods can differ by half an eV or more on such a carrier, even on one structure.", "Another form of this crystal is 3 meV per atom lower, so this one may be unstable to a distortion that this supercell can't hold.", "The remaining notes are on the crystal's structure and ground state.", "Without spin–orbit coupling, a wide gap in r²SCAN of an oxide of Bi is typically within about 10% of the measured edge of absorption."]}, "run_times": {"this_property": ["Our DFT code, r²SCAN DFPT permittivity and Born charges with their ground state (20 atoms, 48 k-points, further k-points of its own for the field's response): 35 s on 16 vCPUs (AMD EPYC).", "Our DFT code, RPA@r²SCAN dielectric matrix at one q-point with its ground state (20 atoms, 2 k-points, 1,518 empty bands, 150 eV screening cutoff): 40 s on 16 vCPUs (AMD EPYC).", "Our DFT code, DD-RSH-CAM single point (20 atoms, 24 k-points): 1.7 min on 16 vCPUs (AMD EPYC).", "Our DFT code, r²SCAN single point (20 atoms, 24 k-points): 14 s on 4 vCPUs (AMD EPYC).", "Our DFT code, HSE06 single point (20 atoms, 24 k-points): 51 s on 16 vCPUs (AMD EPYC).", "Our DFT code, r²SCAN single point with band energies (20 atoms, 64 k-points, bands at 4 k-points): 18 s on 4 vCPUs (AMD EPYC).", "Our DFT code, r²SCAN DFPT Γ-point phonons, permittivity and Born charges with their ground state (20 atoms, 48 k-points, further k-points of its own for the field's response): 1.7 min on 16 vCPUs (AMD EPYC).", "Our DFT code, r²SCAN DFPT Γ-point phonons with their ground state (20 atoms, 168 k-points): 2.4 min on 16 vCPUs (AMD EPYC).", "pydefect, finite-size charge corrections, 33 runs: 2 to 6 s each on 4 vCPUs, summing to 91 s.", "Its runs, timed or not, include those on the perfect crystal, and the semilocal search for the defect's structures."]}}